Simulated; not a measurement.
{"material": "Pt on H-terminated diamond(111)", "family": "contacts to diamond", "design": {"semiconductor": "diamond", "face": "(111)", "contact": "Pt", "termination": "H"}, "name": "Pt on H-terminated diamond(111)", "semiconductor": "diamond", "semiconductor_face": "(111)", "contact": "Pt", "contact_structure": "fcc", "contact_space_group": "Fm-3m", "spin": "none, so any magnetic order is left out", "terminating_element": "H", "segregated_element": null, "method": "Periodic cells of alternating semiconductor and contact, each with two interfaces and its own orientation of the contact, which takes the strain. The learned potential PET-MAD chose each cell's endings and arrangement. Our DFT code then relaxed all but the semiconductor's middle in r²SCAN (PAW, 480 eV). A barrier joins r²SCAN's Fermi level to the bulk's HSE06 band edges through the electrostatic potential in that middle, with spin–orbit coupling in the valence edge. It and the interface energy are means of the cell's two interfaces. The interface energy is against the bulk semiconductor and the strained contact, whose strain energy is the learned potential's, at the chemical potentials given, which are in the middle of any range that is left free, and against the pure element for any added atoms. That with no reservoir has each cell at the potentials that favour it least, of those that the two crystals allow. A relaxation has settled once its forces are under 0.12 eV/Å and the next step promises under 0.03 eV, or once they are under 0.35 eV/Å and two steps have gained under 0.03 eV.", "check_against_measurements": {"summary": "This method failed its comparison with measurements on such contacts. Against published hole barriers of 38 contacts on bare or terminated diamond, it was 0.62 eV off (root mean square), and 0.31 eV too high on average. The difference between two contacts or terminations was 0.66 eV off, which ties with the 0.67 eV of predicting none. Compounds and interface energies are unchecked. That comparison came before terminated faces were made to keep their order, and a rerun of most of those cases was no better. The calculated gap is 5.30 eV, against a measured 5.47 (as quoted by Baumann and Nemanich, Journal of Applied Physics 83, 2072, 1998). So these values are this method's, and aren't known to be a real contact's.", "properties": {}}, "notes": ["every interface is clean and at 0 K; the search lets the outer 3 to 4 Å of each crystal mix, which for a reactive metal can take up most or all of the contact, as that may be only 11 Å thick", "the search is short and can miss the lowest arrangement, and the barriers have no image lowering or band bending", "the k-mesh is shifted to leave out the zone's centre, so states at a band's very edge aren't sampled; a negative barrier means that the Fermi level lies in the band, and its size is rough", "VASP supplied the band edges' small steps from the k-mesh to the true extrema, and the spin–orbit shift", "each face has one terminating atom for each of its outer atoms, and the search favoured arrangements that keep that layer on it under the contact"], "caution": "Some of these results are doubtful; see the notes after them.", "electron_barrier_eV": 4.74, "hole_barrier_eV": 0.56, "hse06_band_gap_eV": 5.3, "interface_energy_J_per_m2": 0.71, "interface_energy_with_no_reservoir_J_per_m2": 0.71, "values_are": "means over the cells", "cells_without_a_result": 0, "barrier_standard_error_eV": 0.08, "barrier_standard_error_is": "from the 0.14 eV by which such a contact's cells usually scatter", "chemical_potentials_against_the_elements_eV": {"C": 0.0, "Pt": 0.0}, "cells": [{"contact_face": "(111)", "contact_strains_percent": [2.5, 2.5], "area_angstrom2": 49.4, "formula": "C198H18Pt42", "electron_barrier_eV": 4.74, "hole_barrier_eV": 0.55, "interface_energy_J_per_m2": 0.65, "k_mesh": [4, 4, 1], "largest_force_eV_per_angstrom": 0.139, "relaxation_settled": true, "thickest_mixed_layer_angstrom": 0.0, "contact_atoms": 42, "contact_atoms_over_3.6_angstrom_from_the_semiconductors": 42, "structure_from_the_learned_potential": {"lattice_angstrom": [[7.553, 0.0, 0.0], [-3.777, 6.541, 0.0], [-1.267, 1.407, 39.562]], "species": ["Pt", "Pt", "Pt", "Pt", "Pt", "Pt", "Pt", "Pt", "Pt", "Pt", "Pt", "Pt", "Pt", "Pt", "H", "H", "H", "H", "H", "H", "H", "H", "H", "C", "C", "C", "C", "C", "C", "C", "C", "C", "C", "C", "C", "C", "C", "C", "C", "C", "C", "C", "C", "C", "C", "C", "C", "C", "C", "C", "C", "C", "C", "C", "C", "C", "C", "C", "C", "C", "C", "C", "C", "C", "C", "C", "C", "C", "C", "C", "C", "C", "C", "C", "C", "C", "C", "C", "C", "C", "C", "C", "C", "C", "C", "C", "C", "C", "C", "C", "C", "C", "C", "C", "C", "C", "C", "C", "C", "C", "C", "C", "C", "C", "C", "C", "C", "C", "C", "C", "C", "C", "C", "C", "C", "C", "C", "C", "C", "C", "C", "C", "C", "C", "C", "C", "C", "C", "C", "C", "C", "C", "C", "C", "C", "C", "C", "C", "C", "C", "C", "C", "C", "C", "C", "C", "C", "C", "C", "C", "C", "C", "C", "C", "C", "C", "C", "C", "C", "C", "C", "C", "C", "C", "C", "C", "C", "C", "C", "C", "C", "C", "C", "C", "C", "C", "C", "C", "C", "C", "C", "C", "C", "C", "C", "C", "C", "C", "C", "C", "C", "C", "C", "C", "C", "C", "C", "C", "C", "C", "C", "C", "C", "C", "C", "C", "C", "C", "C", "C", "C", "C", "C", "C", "C", "C", "C", "C", "C", "C", "C", "H", "H", "H", "H", "H", "H", "H", "H", "H", "Pt", "Pt", "Pt", "Pt", "Pt", "Pt", "Pt", "Pt", "Pt", "Pt", "Pt", "Pt", "Pt", "Pt", "Pt", "Pt", "Pt", "Pt", "Pt", "Pt", "Pt", "Pt", "Pt", "Pt", "Pt", "Pt", "Pt", "Pt"], "cartesian_positions_angstrom": [[3.513, 0.81, -16.49], [1.895, 5.484, -16.489], [6.21, 1.744, -16.486], [4.05, 3.614, -16.489], [-2.959, 6.414, -16.488], [-0.805, 4.548, -16.488], [1.355, 2.682, -16.486], [0.28, 5.791, -14.258], [4.599, 2.055, -14.256], [-0.257, 2.99, -14.255], [1.902, 1.124, -14.26], [2.982, 6.727, -14.256], [2.441, 3.927, -14.25], [-2.415, 4.858, -14.251], [2.522, 4.354, -11.61], [3.779, 2.182, -11.608], [-3.761, 6.53, -11.606], [-2.512, 4.36, -11.616], [2.529, -0.012, -11.611], [-1.247, 2.183, -11.607], [1.271, 6.532, -11.61], [1.269, 2.188, -11.611], [0.011, 4.359, -11.612], [3.781, 2.178, -10.504], [2.526, 4.359, -10.505], [0.009, 0.0, -10.502], [2.524, -0.004, -10.508], [1.264, 6.539, -10.508], [6.3, 2.18, -10.505], [5.043, 4.361, -10.511], [1.266, 2.179, -10.508], [0.007, 4.358, -10.509], [2.523, 2.906, -10.022], [3.785, 5.088, -10.019], [6.3, 0.725, -10.019], [-1.25, 5.084, -10.021], [3.782, 0.724, -10.022], [5.04, 2.907, -10.019], [0.008, 2.904, -10.02], [1.268, 0.726, -10.019], [1.266, 5.085, -10.021], [6.302, 0.725, -8.476], [2.524, 2.905, -8.475], [3.784, 5.088, -8.473], [-1.249, 5.086, -8.476], [3.782, 0.727, -8.479], [1.262, 0.724, -8.475], [5.039, 2.909, -8.474], [0.007, 2.909, -8.474], [1.263, 5.084, -8.473], [2.522, 1.45, -7.961], [-2.507, 5.813, -7.964], [-1.254, 3.632, -7.964], [3.781, 3.634, -7.961], [1.266, 3.63, -7.961], [0.006, 5.817, -7.962], [0.005, 1.454, -7.962], [5.042, 1.453, -7.963], [2.523, 5.813, -7.964], [2.525, 1.453, -6.418], [-1.254, 3.631, -6.421], [-2.509, 5.81, -6.421], [1.265, 3.631, -6.419], [0.009, 5.813, -6.421], [3.783, 3.631, -6.419], [5.041, 1.45, -6.419], [2.524, 5.813, -6.422], [0.006, 1.45, -6.42], [2.524, 4.36, -5.908], [1.264, 2.177, -5.904], [5.043, -0.004, -5.905], [0.005, 4.36, -5.907], [5.041, 4.359, -5.903], [3.784, 2.178, -5.905], [-3.769, 6.536, -5.909], [-1.252, 2.177, -5.909], [2.527, -0.003, -5.908], [1.264, 6.54, -4.366], [2.518, 4.359, -4.366], [-3.772, 6.54, -4.368], [1.262, 2.174, -4.364], [3.78, 2.177, -4.367], [0.003, 4.359, -4.366], [-1.253, 6.537, -4.368], [-2.514, 4.361, -4.363], [-1.255, 2.179, -4.371], [5.039, 2.904, -3.855], [3.779, 5.086, -3.853], [6.299, 0.728, -3.855], [0.004, 2.905, -3.856], [-1.254, 5.085, -3.853], [1.266, 0.721, -3.853], [2.522, 2.904, -3.854], [1.26, 5.087, -3.854], [3.782, 0.723, -3.854], [5.036, 2.907, -2.313], [3.777, 5.088, -2.313], [6.294, 0.727, -2.313], [0.0, 2.907, -2.313], [-1.259, 5.088, -2.313], [1.259, 0.727, -2.313], [2.518, 2.907, -2.313], [1.259, 5.088, -2.313], [3.777, 0.727, -2.313], [-1.259, 3.634, -1.799], [-2.518, 5.814, -1.799], [0.0, 1.454, -1.799], [1.259, 3.634, -1.799], [0.0, 5.814, -1.799], [2.518, 1.454, -1.799], [3.777, 3.634, -1.799], [2.518, 5.814, -1.799], [5.036, 1.454, -1.799], [-1.259, 3.634, -0.257], [-2.518, 5.814, -0.257], [0.0, 1.454, -0.257], [1.259, 3.634, -0.257], [0.0, 5.814, -0.257], [2.518, 1.454, -0.257], [3.777, 3.634, -0.257], [2.518, 5.814, -0.257], [5.036, 1.454, -0.257], [0.0, 4.361, 0.257], [-1.259, 6.541, 0.257], [1.259, 2.18, 0.257], [2.518, 4.361, 0.257], [1.259, 6.541, 0.257], [3.777, 2.18, 0.257], [5.036, 4.361, 0.257], [0.0, 0.0, 0.257], [-1.259, 2.18, 0.257], [0.0, 4.361, 1.799], [-1.259, 6.541, 1.799], [1.259, 2.18, 1.799], [2.518, 4.361, 1.799], [1.259, 6.541, 1.799], [3.777, 2.18, 1.799], [5.036, 4.361, 1.799], [0.0, 0.0, 1.799], [-1.259, 2.18, 1.799], [1.259, 5.088, 2.313], [3.777, 0.727, 2.313], [2.518, 2.907, 2.313], [3.777, 5.088, 2.313], [6.294, 0.727, 2.313], [5.036, 2.907, 2.313], [-1.259, 5.088, 2.313], [1.259, 0.727, 2.313], [0.0, 2.907, 2.313], [1.257, 5.089, 3.856], [3.771, 0.729, 3.852], [2.512, 2.908, 3.854], [3.778, 5.084, 3.856], [6.29, 0.722, 3.854], [5.032, 2.902, 3.852], [-1.264, 5.09, 3.855], [1.253, 0.727, 3.855], [-0.007, 2.91, 3.854], [3.774, 3.628, 4.365], [5.032, 1.45, 4.372], [-0.003, 5.817, 4.367], [-2.52, 5.816, 4.373], [2.519, 5.811, 4.372], [-1.267, 3.635, 4.369], [2.513, 1.455, 4.368], [-0.006, 1.455, 4.366], [1.253, 3.634, 4.371], [2.513, 5.814, 5.912], [5.03, 1.452, 5.911], [3.771, 3.635, 5.903], [-2.523, 5.816, 5.912], [-0.004, 5.815, 5.906], [-1.265, 3.634, 5.909], [2.516, 1.457, 5.907], [-0.006, 1.458, 5.905], [1.255, 3.636, 5.912], [3.774, 2.184, 6.419], [2.517, 4.36, 6.422], [7.548, 0.005, 6.42], [1.253, 6.541, 6.422], [-2.525, 4.36, 6.421], [-0.007, 4.363, 6.417], [-1.266, 2.18, 6.42], [2.515, 0.003, 6.417], [1.256, 2.179, 6.417], [3.771, 2.18, 7.961], [2.512, 4.362, 7.964], [3.77, 6.545, 7.964], [1.254, 6.539, 7.963], [-0.009, 4.36, 7.959], [-2.527, 4.362, 7.964], [6.285, 2.182, 7.962], [-1.263, 6.541, 7.96], [1.253, 2.18, 7.959], [-0.006, 2.907, 8.477], [3.769, 5.091, 8.48], [5.028, 2.908, 8.479], [3.772, 0.727, 8.476], [1.256, 0.728, 8.48], [1.25, 5.084, 8.477], [6.286, 0.729, 8.482], [2.511, 2.907, 8.476], [-1.267, 5.087, 8.478], [3.767, 5.091, 10.025], [-0.007, 2.902, 10.023], [5.027, 2.91, 10.023], [6.289, 0.729, 10.027], [3.771, 0.727, 10.021], [1.258, 0.731, 10.026], [-1.266, 5.085, 10.023], [2.514, 2.91, 10.023], [1.248, 5.09, 10.022], [5.028, 1.456, 10.5], [3.771, 3.638, 10.51], [-2.524, 5.816, 10.502], [1.251, 3.634, 10.5], [2.507, 5.816, 10.506], [-0.004, 1.45, 10.513], [-0.01, 5.816, 10.508], [2.518, 1.458, 10.509], [-1.265, 3.631, 10.504], [3.77, 3.638, 11.613], [5.033, 1.455, 11.603], [-2.522, 5.824, 11.604], [1.249, 3.629, 11.606], [-0.003, 1.449, 11.615], [2.515, 5.814, 11.611], [2.515, 1.46, 11.612], [-0.006, 5.816, 11.614], [-1.264, 3.635, 11.608], [-0.454, 5.654, 14.243], [1.699, 3.782, 14.242], [6.018, 0.042, 14.247], [-0.997, 2.849, 14.249], [1.162, 0.98, 14.248], [3.858, 1.915, 14.249], [4.4, 4.718, 14.251], [-0.459, 1.287, 16.478], [-2.076, 5.958, 16.478], [0.08, 4.092, 16.481], [4.399, 0.352, 16.48], [2.238, 2.22, 16.479], [2.776, 5.021, 16.48], [4.935, 3.155, 16.481], [5.476, 1.594, 18.676], [0.619, 2.528, 18.676], [-1.539, 4.398, 18.677], [-3.697, 6.266, 18.674], [3.316, 3.462, 18.676], [1.159, 5.332, 18.677], [2.778, 0.658, 18.675], [-0.998, 2.839, 20.88], [1.699, 3.773, 20.878], [-0.457, 5.642, 20.88], [1.161, 0.969, 20.878], [4.398, 4.707, 20.879], [6.017, 0.035, 20.878], [3.858, 1.905, 20.878]]}, "structure_relaxed_in_r2scan": {"lattice_angstrom": [[7.553, 0.0, 0.0], [-3.777, 6.541, 0.0], [-1.241, 1.417, 39.448]], "species": ["Pt", "Pt", "Pt", "Pt", "Pt", "Pt", "Pt", "Pt", "Pt", "Pt", "Pt", "Pt", "Pt", "Pt", "H", "H", "H", "H", "H", "H", "H", "H", "H", "C", "C", "C", "C", "C", "C", "C", "C", "C", "C", "C", "C", "C", "C", "C", "C", "C", "C", "C", "C", "C", "C", "C", "C", "C", "C", "C", "C", "C", "C", "C", "C", "C", "C", "C", "C", "C", "C", "C", "C", "C", "C", "C", "C", "C", "C", "C", "C", "C", "C", "C", "C", "C", "C", "C", "C", "C", "C", "C", "C", "C", "C", "C", "C", "C", "C", "C", "C", "C", "C", "C", "C", "C", "C", "C", "C", "C", "C", "C", "C", "C", "C", "C", "C", "C", "C", "C", "C", "C", "C", "C", "C", "C", "C", "C", "C", "C", "C", "C", "C", "C", "C", "C", "C", "C", "C", "C", "C", "C", "C", "C", "C", "C", "C", "C", "C", "C", "C", "C", "C", "C", "C", "C", "C", "C", "C", "C", "C", "C", "C", "C", "C", "C", "C", "C", "C", "C", "C", "C", "C", "C", "C", "C", "C", "C", "C", "C", "C", "C", "C", "C", "C", "C", "C", "C", "C", "C", "C", "C", "C", "C", "C", "C", "C", "C", "C", "C", "C", "C", "C", "C", "C", "C", "C", "C", "C", "C", "C", "C", "C", "C", "C", "C", "C", "C", "C", "C", "C", "C", "C", "C", "C", "C", "C", "C", "C", "C", "C", "H", "H", "H", "H", "H", "H", "H", "H", "H", "Pt", "Pt", "Pt", "Pt", "Pt", "Pt", "Pt", "Pt", "Pt", "Pt", "Pt", "Pt", "Pt", "Pt", "Pt", "Pt", "Pt", "Pt", "Pt", "Pt", "Pt", "Pt", "Pt", "Pt", "Pt", "Pt", "Pt", "Pt"], "cartesian_positions_angstrom": [[3.508, 0.803, -16.441], [1.89, 5.475, -16.439], [6.205, 1.736, -16.438], [4.046, 3.606, -16.438], [-2.965, 6.409, -16.438], [-0.81, 4.541, -16.439], [1.35, 2.674, -16.438], [0.269, 5.794, -14.203], [4.583, 2.055, -14.2], [-0.271, 2.989, -14.203], [1.888, 1.121, -14.203], [2.969, 6.727, -14.2], [2.427, 3.927, -14.196], [-2.428, 4.856, -14.196], [2.511, 4.362, -11.624], [3.775, 2.181, -11.62], [-3.784, 6.547, -11.62], [-2.52, 4.364, -11.626], [2.512, 0.003, -11.622], [-1.263, 2.182, -11.62], [1.252, 6.546, -11.622], [1.253, 2.18, -11.622], [-0.006, 4.364, -11.617], [3.772, 2.183, -10.513], [2.511, 4.363, -10.515], [-0.006, 0.002, -10.513], [2.512, 0.003, -10.516], [1.252, 6.544, -10.517], [6.289, 2.183, -10.515], [5.03, 4.363, -10.518], [1.253, 2.182, -10.517], [-0.005, 4.364, -10.512], [2.512, 2.91, -10.032], [3.772, 5.089, -10.032], [6.288, 0.729, -10.032], [-1.265, 5.09, -10.032], [3.771, 0.729, -10.031], [5.031, 2.91, -10.03], [-0.005, 2.909, -10.03], [1.254, 0.73, -10.029], [1.254, 5.091, -10.03], [6.29, 0.729, -8.481], [2.514, 2.908, -8.481], [3.772, 5.091, -8.48], [-1.262, 5.09, -8.481], [3.774, 0.73, -8.48], [1.253, 0.73, -8.478], [5.03, 2.909, -8.478], [-0.004, 2.911, -8.48], [1.253, 5.089, -8.479], [2.515, 1.454, -7.968], [-2.52, 5.816, -7.967], [-1.263, 3.636, -7.968], [3.772, 3.637, -7.969], [1.257, 3.635, -7.968], [-0.004, 5.818, -7.967], [-0.005, 1.457, -7.966], [5.034, 1.455, -7.968], [2.513, 5.816, -7.969], [2.514, 1.457, -6.425], [-1.263, 3.636, -6.425], [-2.522, 5.815, -6.424], [1.256, 3.636, -6.425], [-0.005, 5.815, -6.424], [3.774, 3.637, -6.426], [5.033, 1.455, -6.425], [2.514, 5.816, -6.425], [-0.003, 1.455, -6.424], [2.515, 4.363, -5.91], [1.256, 2.182, -5.91], [5.031, 0.0, -5.91], [-0.003, 4.362, -5.911], [5.033, 4.362, -5.909], [3.774, 2.183, -5.911], [-3.779, 6.542, -5.91], [-1.261, 2.182, -5.911], [2.514, 0.002, -5.913], [1.258, 6.543, -4.368], [2.517, 4.36, -4.369], [-3.779, 6.542, -4.368], [1.258, 2.18, -4.368], [3.775, 2.18, -4.369], [-0.0, 4.36, -4.37], [-1.26, 6.541, -4.37], [-2.52, 4.36, -4.367], [-1.26, 2.181, -4.368], [5.034, 2.907, -3.854], [3.775, 5.088, -3.855], [6.294, 0.728, -3.854], [-0.0, 2.907, -3.854], [-1.259, 5.087, -3.856], [1.258, 0.726, -3.855], [2.517, 2.907, -3.854], [1.259, 5.088, -3.856], [3.775, 0.726, -3.854], [5.036, 2.907, -2.313], [3.777, 5.088, -2.313], [6.294, 0.727, -2.313], [0.0, 2.907, -2.313], [-1.259, 5.088, -2.313], [1.259, 0.727, -2.313], [2.518, 2.907, -2.313], [1.259, 5.088, -2.313], [3.777, 0.727, -2.313], [-1.259, 3.634, -1.799], [-2.518, 5.814, -1.799], [0.0, 1.454, -1.799], [1.259, 3.634, -1.799], [0.0, 5.814, -1.799], [2.518, 1.454, -1.799], [3.777, 3.634, -1.799], [2.518, 5.814, -1.799], [5.036, 1.454, -1.799], [-1.259, 3.634, -0.257], [-2.518, 5.814, -0.257], [0.0, 1.454, -0.257], [1.259, 3.634, -0.257], [0.0, 5.814, -0.257], [2.518, 1.454, -0.257], [3.777, 3.634, -0.257], [2.518, 5.814, -0.257], [5.036, 1.454, -0.257], [0.0, 4.361, 0.257], [-1.259, 6.541, 0.257], [1.259, 2.18, 0.257], [2.518, 4.361, 0.257], [1.259, 6.541, 0.257], [3.777, 2.18, 0.257], [5.036, 4.361, 0.257], [0.0, 0.0, 0.257], [-1.259, 2.18, 0.257], [0.0, 4.361, 1.799], [-1.259, 6.541, 1.799], [1.259, 2.18, 1.799], [2.518, 4.361, 1.799], [1.259, 6.541, 1.799], [3.777, 2.18, 1.799], [5.036, 4.361, 1.799], [0.0, 0.0, 1.799], [-1.259, 2.18, 1.799], [1.259, 5.088, 2.313], [3.777, 0.727, 2.313], [2.518, 2.907, 2.313], [3.777, 5.088, 2.313], [6.294, 0.727, 2.313], [5.036, 2.907, 2.313], [-1.259, 5.088, 2.313], [1.259, 0.727, 2.313], [0.0, 2.907, 2.313], [1.26, 5.088, 3.855], [3.777, 0.728, 3.855], [2.518, 2.907, 3.855], [3.778, 5.088, 3.855], [6.295, 0.726, 3.854], [5.038, 2.907, 3.855], [-1.258, 5.089, 3.854], [1.259, 0.728, 3.855], [0.001, 2.908, 3.855], [3.778, 3.633, 4.368], [5.038, 1.452, 4.369], [0.002, 5.814, 4.368], [-2.516, 5.815, 4.369], [2.52, 5.814, 4.371], [-1.257, 3.635, 4.37], [2.519, 1.454, 4.37], [0.0, 1.454, 4.368], [1.26, 3.634, 4.369], [2.518, 5.814, 5.913], [5.036, 1.454, 5.912], [3.777, 3.636, 5.911], [-2.517, 5.812, 5.912], [0.001, 5.814, 5.91], [-1.256, 3.632, 5.913], [2.52, 1.452, 5.913], [0.002, 1.453, 5.91], [1.261, 3.633, 5.911], [3.778, 2.182, 6.426], [2.518, 4.36, 6.427], [7.556, -0.001, 6.424], [1.26, 6.54, 6.425], [-2.515, 4.358, 6.426], [0.003, 4.36, 6.425], [-1.256, 2.178, 6.426], [2.519, -0.003, 6.425], [1.261, 2.179, 6.425], [3.779, 2.18, 7.969], [2.52, 4.359, 7.97], [3.78, 6.542, 7.967], [1.263, 6.54, 7.969], [0.002, 4.362, 7.968], [-2.516, 4.36, 7.969], [6.298, 2.179, 7.969], [-1.257, 6.54, 7.968], [1.26, 2.179, 7.968], [0.003, 2.908, 8.481], [3.779, 5.089, 8.479], [5.04, 2.906, 8.481], [3.78, 0.725, 8.479], [1.263, 0.726, 8.481], [1.262, 5.086, 8.482], [6.299, 0.725, 8.481], [2.52, 2.905, 8.481], [-1.257, 5.087, 8.482], [3.781, 5.084, 10.031], [0.005, 2.904, 10.032], [5.039, 2.905, 10.032], [6.297, 0.726, 10.032], [3.78, 0.724, 10.031], [1.261, 0.725, 10.032], [-1.255, 5.087, 10.034], [2.521, 2.906, 10.032], [1.262, 5.086, 10.034], [5.038, 1.452, 10.519], [3.781, 3.631, 10.519], [-2.515, 5.812, 10.518], [1.263, 3.632, 10.519], [2.523, 5.813, 10.514], [0.004, 1.451, 10.52], [0.004, 5.812, 10.519], [2.521, 1.451, 10.514], [-1.253, 3.632, 10.515], [3.781, 3.632, 11.624], [5.038, 1.453, 11.624], [-2.516, 5.811, 11.623], [1.265, 3.633, 11.627], [0.004, 1.45, 11.625], [2.523, 5.815, 11.621], [2.52, 1.45, 11.619], [0.002, 5.812, 11.627], [-1.255, 3.63, 11.622], [-0.46, 5.648, 14.219], [1.694, 3.775, 14.219], [6.014, 0.036, 14.222], [-1.003, 2.844, 14.222], [1.156, 0.974, 14.225], [3.855, 1.908, 14.226], [4.394, 4.711, 14.225], [-0.471, 1.288, 16.461], [-2.087, 5.961, 16.461], [0.069, 4.093, 16.461], [4.386, 0.354, 16.462], [2.227, 2.224, 16.462], [2.766, 5.024, 16.462], [4.925, 3.157, 16.464], [5.47, 1.602, 18.646], [0.613, 2.537, 18.645], [-1.545, 4.407, 18.646], [-3.702, 6.274, 18.645], [3.31, 3.471, 18.646], [1.153, 5.341, 18.645], [2.772, 0.668, 18.645], [-0.978, 2.838, 20.827], [1.718, 3.772, 20.826], [-0.439, 5.642, 20.826], [1.179, 0.968, 20.826], [4.416, 4.706, 20.827], [6.036, 0.034, 20.826], [3.878, 1.903, 20.826]]}}, {"contact_face": "(111)", "contact_strains_percent": [2.5, 2.5], "area_angstrom2": 49.4, "formula": "C198H18Pt42", "electron_barrier_eV": 4.74, "hole_barrier_eV": 0.55, "interface_energy_J_per_m2": 0.64, "k_mesh": [4, 4, 1], "largest_force_eV_per_angstrom": 0.293, "relaxation_settled": true, "thickest_mixed_layer_angstrom": 0.0, "contact_atoms": 42, "contact_atoms_over_3.6_angstrom_from_the_semiconductors": 42, "structure_from_the_learned_potential": {"lattice_angstrom": [[7.553, 0.0, 0.0], [-3.777, 6.541, 0.0], [1.314, -0.352, 39.583]], "species": ["Pt", "Pt", "Pt", "Pt", "Pt", "Pt", "Pt", "Pt", "Pt", "Pt", "Pt", "Pt", "Pt", "Pt", "H", "H", "H", "H", "H", "H", "H", "H", "H", "C", "C", "C", "C", "C", "C", "C", "C", "C", "C", "C", "C", "C", "C", "C", "C", "C", "C", "C", "C", "C", "C", "C", "C", "C", "C", "C", "C", "C", "C", "C", "C", "C", "C", "C", "C", "C", "C", "C", "C", "C", "C", "C", "C", "C", "C", "C", "C", "C", "C", "C", "C", "C", "C", "C", "C", "C", "C", "C", "C", "C", "C", "C", "C", "C", "C", "C", "C", "C", "C", "C", "C", "C", "C", "C", "C", "C", "C", "C", "C", "C", "C", "C", "C", "C", "C", "C", "C", "C", "C", "C", "C", "C", "C", "C", "C", "C", "C", "C", "C", "C", "C", "C", "C", "C", "C", "C", "C", "C", "C", "C", "C", "C", "C", "C", "C", "C", "C", "C", "C", "C", "C", "C", "C", "C", "C", "C", "C", "C", "C", "C", "C", "C", "C", "C", "C", "C", "C", "C", "C", "C", "C", "C", "C", "C", "C", "C", "C", "C", "C", "C", "C", "C", "C", "C", "C", "C", "C", "C", "C", "C", "C", "C", "C", "C", "C", "C", "C", "C", "C", "C", "C", "C", "C", "C", "C", "C", "C", "C", "C", "C", "C", "C", "C", "C", "C", "C", "C", "C", "C", "C", "C", "C", "C", "C", "C", "C", "C", "H", "H", "H", "H", "H", "H", "H", "H", "H", "Pt", "Pt", "Pt", "Pt", "Pt", "Pt", "Pt", "Pt", "Pt", "Pt", "Pt", "Pt", "Pt", "Pt", "Pt", "Pt", "Pt", "Pt", "Pt", "Pt", "Pt", "Pt", "Pt", "Pt", "Pt", "Pt", "Pt", "Pt"], "cartesian_positions_angstrom": [[3.697, 3.949, -16.509], [3.159, 1.146, -16.507], [-1.159, 4.886, -16.507], [0.999, 3.016, -16.507], [1.538, 5.816, -16.506], [0.462, 0.212, -16.505], [5.854, 2.081, -16.505], [3.165, 5.506, -14.278], [-0.074, 1.769, -14.276], [2.622, 2.704, -14.275], [5.322, 3.638, -14.274], [4.782, 0.833, -14.274], [-1.69, 6.443, -14.268], [0.465, 4.572, -14.269], [-1.262, 6.54, -11.612], [0.003, 4.363, -11.61], [3.79, 2.173, -11.605], [5.04, 4.37, -11.614], [-1.268, 2.172, -11.607], [1.262, 6.538, -11.611], [2.527, 4.363, -11.608], [1.249, 2.176, -11.609], [3.773, 6.546, -11.607], [2.516, 0.0, -10.506], [3.775, 2.18, -10.502], [5.034, 4.36, -10.509], [6.291, 2.177, -10.504], [0.001, 4.357, -10.504], [2.518, 4.356, -10.505], [1.255, 2.18, -10.506], [1.257, 6.542, -10.507], [3.775, 6.542, -10.504], [-1.259, 5.088, -10.024], [3.776, 0.725, -10.024], [5.034, 2.906, -10.02], [2.515, 2.903, -10.02], [-0.002, 2.901, -10.022], [1.259, 0.727, -10.023], [1.262, 5.089, -10.025], [3.775, 5.086, -10.02], [6.292, 0.724, -10.022], [-1.257, 5.086, -8.474], [2.515, 2.903, -8.479], [3.776, 0.722, -8.478], [-0.002, 2.902, -8.477], [5.032, 2.905, -8.475], [1.256, 0.723, -8.476], [3.777, 5.083, -8.473], [6.292, 0.72, -8.475], [1.259, 5.084, -8.478], [-1.262, 3.63, -7.964], [1.258, 3.629, -7.961], [0.002, 5.812, -7.962], [2.518, 5.808, -7.964], [2.518, 1.45, -7.962], [-2.519, 5.81, -7.962], [-0.003, 1.449, -7.961], [5.033, 1.451, -7.963], [3.771, 3.628, -7.961], [-0.002, 5.818, -6.422], [1.263, 3.63, -6.42], [-2.518, 5.812, -6.421], [3.776, 3.632, -6.42], [-1.258, 3.635, -6.422], [2.515, 1.455, -6.419], [-0.004, 1.454, -6.42], [2.514, 5.816, -6.42], [5.031, 1.453, -6.42], [-1.262, 6.541, -5.904], [5.031, 0.001, -5.905], [0.004, 4.361, -5.909], [5.034, 4.358, -5.902], [-1.263, 2.18, -5.905], [1.254, 2.178, -5.899], [3.778, 6.54, -5.907], [2.52, 4.359, -5.906], [3.774, 2.181, -5.901], [2.517, -0.002, -4.366], [5.033, -0.004, -4.369], [0.002, 4.361, -4.37], [-2.518, 4.357, -4.36], [1.258, 2.177, -4.363], [6.29, 2.183, -4.367], [7.552, -0.004, -4.369], [2.519, 4.36, -4.368], [3.774, 2.178, -4.364], [5.032, 2.901, -3.852], [3.777, 5.088, -3.852], [6.293, 0.727, -3.859], [-0.002, 2.906, -3.856], [-1.256, 5.086, -3.851], [1.256, 0.724, -3.852], [2.515, 2.905, -3.852], [1.259, 5.086, -3.851], [3.776, 0.724, -3.851], [5.036, 2.907, -2.313], [3.777, 5.088, -2.313], [6.294, 0.727, -2.313], [0.0, 2.907, -2.313], [-1.259, 5.088, -2.313], [1.259, 0.727, -2.313], [2.518, 2.907, -2.313], [1.259, 5.088, -2.313], [3.777, 0.727, -2.313], [-1.259, 3.634, -1.799], [-2.518, 5.814, -1.799], [0.0, 1.454, -1.799], [1.259, 3.634, -1.799], [0.0, 5.814, -1.799], [2.518, 1.454, -1.799], [3.777, 3.634, -1.799], [2.518, 5.814, -1.799], [5.036, 1.454, -1.799], [-1.259, 3.634, -0.257], [-2.518, 5.814, -0.257], [0.0, 1.454, -0.257], [1.259, 3.634, -0.257], [0.0, 5.814, -0.257], [2.518, 1.454, -0.257], [3.777, 3.634, -0.257], [2.518, 5.814, -0.257], [5.036, 1.454, -0.257], [0.0, 4.361, 0.257], [-1.259, 6.541, 0.257], [1.259, 2.18, 0.257], [2.518, 4.361, 0.257], [1.259, 6.541, 0.257], [3.777, 2.18, 0.257], [5.036, 4.361, 0.257], [0.0, 0.0, 0.257], [-1.259, 2.18, 0.257], [0.0, 4.361, 1.799], [-1.259, 6.541, 1.799], [1.259, 2.18, 1.799], [2.518, 4.361, 1.799], [1.259, 6.541, 1.799], [3.777, 2.18, 1.799], [5.036, 4.361, 1.799], [0.0, 0.0, 1.799], [-1.259, 2.18, 1.799], [1.259, 5.088, 2.313], [3.777, 0.727, 2.313], [2.518, 2.907, 2.313], [3.777, 5.088, 2.313], [6.294, 0.727, 2.313], [5.036, 2.907, 2.313], [-1.259, 5.088, 2.313], [1.259, 0.727, 2.313], [0.0, 2.907, 2.313], [1.259, 5.086, 3.858], [3.775, 0.726, 3.855], [2.513, 2.906, 3.855], [3.777, 5.087, 3.848], [6.291, 0.727, 3.856], [5.033, 2.91, 3.85], [-1.258, 5.086, 3.851], [1.257, 0.729, 3.854], [0.002, 2.906, 3.856], [2.518, 1.452, 4.366], [2.522, 5.813, 4.366], [-1.262, 3.633, 4.367], [-0.004, 1.452, 4.372], [1.258, 3.634, 4.369], [-0.002, 5.814, 4.366], [-2.518, 5.812, 4.367], [3.775, 3.634, 4.368], [5.031, 1.459, 4.367], [1.26, 3.637, 5.904], [2.522, 5.817, 5.904], [0.001, 1.456, 5.909], [-1.259, 3.637, 5.906], [0.004, 5.816, 5.904], [2.52, 1.453, 5.902], [3.779, 3.636, 5.908], [-2.514, 5.815, 5.905], [5.038, 1.456, 5.907], [2.519, 4.363, 6.422], [1.262, 2.183, 6.419], [6.297, 2.184, 6.421], [3.775, 2.181, 6.421], [0.002, 4.363, 6.419], [3.783, 6.544, 6.421], [5.039, 0.002, 6.42], [-1.255, 6.541, 6.421], [5.036, 4.365, 6.425], [2.517, 4.362, 7.964], [-0.0, 4.36, 7.96], [3.773, 2.182, 7.963], [0.002, 0.001, 7.963], [1.258, 2.181, 7.961], [6.294, 2.181, 7.962], [5.035, 0.0, 7.961], [5.032, 4.36, 7.966], [-1.258, 6.538, 7.963], [3.776, 0.728, 8.472], [6.294, 0.725, 8.476], [1.262, 0.726, 8.477], [-0.0, 2.906, 8.478], [2.517, 2.909, 8.476], [3.775, 5.09, 8.478], [5.032, 2.905, 8.476], [-1.261, 5.085, 8.477], [1.258, 5.09, 8.476], [0.001, 2.907, 10.023], [1.267, 0.727, 10.022], [6.298, 0.731, 10.023], [-1.259, 5.086, 10.023], [3.777, 0.728, 10.024], [2.52, 2.912, 10.024], [3.776, 5.089, 10.024], [1.261, 5.089, 10.023], [5.036, 2.907, 10.024], [0.006, 1.452, 10.506], [-1.259, 3.632, 10.51], [3.78, 3.636, 10.503], [5.038, 1.454, 10.503], [0.001, 5.816, 10.504], [1.259, 3.634, 10.504], [2.522, 1.459, 10.507], [2.52, 5.82, 10.505], [-2.519, 5.815, 10.509], [0.001, 1.452, 11.608], [-1.258, 3.633, 11.613], [0.006, 5.831, 11.606], [5.03, 1.455, 11.607], [2.523, 5.824, 11.607], [-2.518, 5.815, 11.612], [1.269, 3.638, 11.608], [3.785, 3.63, 11.608], [2.524, 1.459, 11.612], [2.854, 1.112, 14.245], [3.398, 3.914, 14.244], [5.551, 2.043, 14.25], [0.697, 2.981, 14.251], [-1.46, 4.85, 14.251], [0.159, 0.176, 14.25], [1.239, 5.782, 14.253], [-0.387, 1.734, 16.481], [2.85, 5.469, 16.481], [2.311, 2.669, 16.484], [4.465, 0.798, 16.483], [-2.006, 6.406, 16.482], [5.009, 3.6, 16.484], [0.152, 4.537, 16.484], [6.083, 0.484, 18.678], [-0.392, 6.091, 18.679], [4.464, 5.156, 18.678], [3.925, 2.352, 18.68], [1.227, 1.418, 18.679], [1.767, 4.222, 18.679], [-0.93, 3.286, 18.679], [5.546, 2.04, 20.881], [2.848, 1.105, 20.882], [0.15, 0.171, 20.882], [3.387, 3.908, 20.881], [0.689, 2.974, 20.882], [1.23, 5.778, 20.881], [-1.469, 4.844, 20.881]]}, "structure_relaxed_in_r2scan": {"lattice_angstrom": [[7.553, 0.0, 0.0], [-3.777, 6.541, 0.0], [1.293, -0.345, 39.476]], "species": ["Pt", "Pt", "Pt", "Pt", "Pt", "Pt", "Pt", "Pt", "Pt", "Pt", "Pt", "Pt", "Pt", "Pt", "H", "H", "H", "H", "H", "H", "H", "H", "H", "C", "C", "C", "C", "C", "C", "C", "C", "C", "C", "C", "C", "C", "C", "C", "C", "C", "C", "C", "C", "C", "C", "C", "C", "C", "C", "C", "C", "C", "C", "C", "C", "C", "C", "C", "C", "C", "C", "C", "C", "C", "C", "C", "C", "C", "C", "C", "C", "C", "C", "C", "C", "C", "C", "C", "C", "C", "C", "C", "C", "C", "C", "C", "C", "C", "C", "C", "C", "C", "C", "C", "C", "C", "C", "C", "C", "C", "C", "C", "C", "C", "C", "C", "C", "C", "C", "C", "C", "C", "C", "C", "C", "C", "C", "C", "C", "C", "C", "C", "C", "C", "C", "C", "C", "C", "C", "C", "C", "C", "C", "C", "C", "C", "C", "C", "C", "C", "C", "C", "C", "C", "C", "C", "C", "C", "C", "C", "C", "C", "C", "C", "C", "C", "C", "C", "C", "C", "C", "C", "C", "C", "C", "C", "C", "C", "C", "C", "C", "C", "C", "C", "C", "C", "C", "C", "C", "C", "C", "C", "C", "C", "C", "C", "C", "C", "C", "C", "C", "C", "C", "C", "C", "C", "C", "C", "C", "C", "C", "C", "C", "C", "C", "C", "C", "C", "C", "C", "C", "C", "C", "C", "C", "C", "C", "C", "C", "C", "C", "H", "H", "H", "H", "H", "H", "H", "H", "H", "Pt", "Pt", "Pt", "Pt", "Pt", "Pt", "Pt", "Pt", "Pt", "Pt", "Pt", "Pt", "Pt", "Pt", "Pt", "Pt", "Pt", "Pt", "Pt", "Pt", "Pt", "Pt", "Pt", "Pt", "Pt", "Pt", "Pt", "Pt"], "cartesian_positions_angstrom": [[3.697, 3.947, -16.461], [3.158, 1.142, -16.46], [-1.159, 4.881, -16.459], [0.999, 3.014, -16.46], [1.539, 5.814, -16.459], [0.462, 0.209, -16.459], [5.853, 2.077, -16.458], [3.169, 5.498, -14.224], [-0.07, 1.76, -14.223], [2.629, 2.694, -14.226], [5.325, 3.631, -14.22], [4.788, 0.823, -14.22], [-1.684, 6.434, -14.216], [0.469, 4.561, -14.217], [-1.263, 6.549, -11.622], [0.002, 4.362, -11.621], [3.783, 2.178, -11.62], [5.038, 4.367, -11.621], [-1.261, 2.176, -11.618], [1.269, 6.548, -11.619], [2.522, 4.368, -11.617], [1.256, 2.183, -11.624], [3.772, 6.552, -11.622], [2.515, 0.001, -10.513], [3.776, 2.183, -10.515], [5.033, 4.361, -10.514], [6.296, 2.185, -10.513], [-0.004, 4.364, -10.513], [2.514, 4.367, -10.513], [1.257, 2.184, -10.518], [1.26, 6.547, -10.513], [3.777, 6.546, -10.516], [-1.264, 5.09, -10.028], [3.775, 0.729, -10.032], [5.036, 2.908, -10.03], [2.516, 2.912, -10.035], [0.002, 2.91, -10.028], [1.26, 0.732, -10.03], [1.256, 5.093, -10.031], [3.775, 5.09, -10.032], [6.296, 0.731, -10.03], [-1.26, 5.09, -8.476], [2.516, 2.91, -8.486], [3.775, 0.727, -8.48], [-0.001, 2.91, -8.476], [5.037, 2.908, -8.481], [1.258, 0.731, -8.477], [3.774, 5.094, -8.483], [6.296, 0.731, -8.478], [1.254, 5.093, -8.481], [-1.26, 3.636, -7.966], [1.261, 3.638, -7.966], [-0.002, 5.816, -7.966], [2.516, 5.817, -7.97], [2.521, 1.457, -7.968], [-2.519, 5.816, -7.966], [0.001, 1.456, -7.961], [5.035, 1.455, -7.968], [3.779, 3.637, -7.97], [-0.002, 5.817, -6.423], [1.259, 3.636, -6.422], [-2.521, 5.817, -6.421], [3.776, 3.636, -6.424], [-1.261, 3.633, -6.421], [2.517, 1.457, -6.423], [-0.001, 1.455, -6.42], [2.517, 5.818, -6.423], [5.038, 1.453, -6.422], [-1.26, 6.542, -5.913], [5.034, 0.001, -5.914], [-0.0, 4.362, -5.915], [5.037, 4.363, -5.91], [-1.257, 2.18, -5.911], [1.257, 2.182, -5.912], [3.777, 6.546, -5.909], [2.518, 4.362, -5.914], [3.781, 2.182, -5.912], [2.516, 0.004, -4.369], [5.036, -0.0, -4.375], [0.002, 4.36, -4.372], [-2.52, 4.36, -4.365], [1.258, 2.181, -4.369], [6.295, 2.181, -4.37], [7.553, 0.002, -4.368], [2.516, 4.363, -4.371], [3.779, 2.182, -4.368], [5.041, 2.905, -3.854], [3.776, 5.094, -3.854], [6.294, 0.726, -3.861], [-0.002, 2.908, -3.855], [-1.256, 5.089, -3.856], [1.257, 0.726, -3.853], [2.519, 2.908, -3.854], [1.258, 5.092, -3.853], [3.78, 0.725, -3.856], [5.036, 2.907, -2.313], [3.777, 5.088, -2.313], [6.294, 0.727, -2.313], [0.0, 2.907, -2.313], [-1.259, 5.088, -2.313], [1.259, 0.727, -2.313], [2.518, 2.907, -2.313], [1.259, 5.088, -2.313], [3.777, 0.727, -2.313], [-1.259, 3.634, -1.799], [-2.518, 5.814, -1.799], [0.0, 1.454, -1.799], [1.259, 3.634, -1.799], [0.0, 5.814, -1.799], [2.518, 1.454, -1.799], [3.777, 3.634, -1.799], [2.518, 5.814, -1.799], [5.036, 1.454, -1.799], [-1.259, 3.634, -0.257], [-2.518, 5.814, -0.257], [0.0, 1.454, -0.257], [1.259, 3.634, -0.257], [0.0, 5.814, -0.257], [2.518, 1.454, -0.257], [3.777, 3.634, -0.257], [2.518, 5.814, -0.257], [5.036, 1.454, -0.257], [0.0, 4.361, 0.257], [-1.259, 6.541, 0.257], [1.259, 2.18, 0.257], [2.518, 4.361, 0.257], [1.259, 6.541, 0.257], [3.777, 2.18, 0.257], [5.036, 4.361, 0.257], [0.0, 0.0, 0.257], [-1.259, 2.18, 0.257], [0.0, 4.361, 1.799], [-1.259, 6.541, 1.799], [1.259, 2.18, 1.799], [2.518, 4.361, 1.799], [1.259, 6.541, 1.799], [3.777, 2.18, 1.799], [5.036, 4.361, 1.799], [0.0, 0.0, 1.799], [-1.259, 2.18, 1.799], [1.259, 5.088, 2.313], [3.777, 0.727, 2.313], [2.518, 2.907, 2.313], [3.777, 5.088, 2.313], [6.294, 0.727, 2.313], [5.036, 2.907, 2.313], [-1.259, 5.088, 2.313], [1.259, 0.727, 2.313], [0.0, 2.907, 2.313], [1.258, 5.09, 3.856], [3.777, 0.73, 3.857], [2.519, 2.909, 3.856], [3.775, 5.089, 3.854], [6.295, 0.726, 3.858], [5.036, 2.906, 3.855], [-1.259, 5.09, 3.853], [1.262, 0.731, 3.856], [0.002, 2.908, 3.854], [2.52, 1.457, 4.37], [2.52, 5.813, 4.369], [-1.258, 3.635, 4.369], [0.002, 1.455, 4.373], [1.261, 3.635, 4.37], [-0.001, 5.816, 4.369], [-2.518, 5.815, 4.37], [3.781, 3.636, 4.371], [5.038, 1.455, 4.371], [1.26, 3.636, 5.912], [2.518, 5.815, 5.911], [0.001, 1.453, 5.914], [-1.256, 3.634, 5.914], [-0.001, 5.817, 5.912], [2.521, 1.458, 5.912], [3.782, 3.637, 5.914], [-2.518, 5.817, 5.913], [5.04, 1.454, 5.913], [2.521, 4.361, 6.425], [1.26, 2.181, 6.421], [6.3, 2.179, 6.421], [3.782, 2.182, 6.425], [0.004, 4.364, 6.422], [3.778, 6.542, 6.421], [5.036, -0.001, 6.423], [-1.259, 6.544, 6.423], [5.041, 4.364, 6.424], [2.522, 4.359, 7.97], [0.004, 4.364, 7.966], [3.782, 2.183, 7.97], [0.0, -0.002, 7.966], [1.263, 2.184, 7.966], [6.296, 2.183, 7.966], [5.035, 0.001, 7.967], [5.041, 4.364, 7.97], [-1.259, 6.548, 7.968], [3.78, 0.728, 8.483], [6.296, 0.727, 8.482], [1.258, 0.731, 8.478], [0.005, 2.909, 8.478], [2.522, 2.905, 8.48], [3.779, 5.087, 8.483], [5.04, 2.91, 8.485], [-1.251, 5.094, 8.484], [1.266, 5.088, 8.482], [0.003, 2.909, 10.03], [1.256, 0.73, 10.031], [6.294, 0.727, 10.032], [-1.253, 5.094, 10.035], [3.781, 0.729, 10.034], [2.523, 2.905, 10.033], [3.781, 5.086, 10.033], [1.266, 5.086, 10.034], [5.041, 2.91, 10.035], [-0.002, 1.457, 10.516], [-1.253, 3.638, 10.517], [3.78, 3.634, 10.514], [5.04, 1.457, 10.519], [0.01, 5.816, 10.517], [1.264, 3.63, 10.518], [2.518, 1.451, 10.518], [2.524, 5.816, 10.518], [-2.515, 5.818, 10.517], [-0.001, 1.463, 11.621], [-1.239, 3.641, 11.623], [0.014, 5.82, 11.622], [5.038, 1.455, 11.626], [2.522, 5.817, 11.623], [-2.511, 5.823, 11.623], [1.265, 3.633, 11.625], [3.776, 3.632, 11.623], [2.507, 1.451, 11.627], [2.852, 1.115, 14.223], [3.396, 3.915, 14.223], [5.55, 2.045, 14.226], [0.697, 2.985, 14.228], [-1.462, 4.85, 14.231], [0.157, 0.179, 14.229], [1.236, 5.786, 14.23], [-0.376, 1.73, 16.466], [2.864, 5.466, 16.466], [2.324, 2.665, 16.466], [4.479, 0.795, 16.466], [-1.992, 6.404, 16.467], [5.02, 3.598, 16.466], [0.165, 4.533, 16.468], [6.095, 0.479, 18.65], [-0.38, 6.087, 18.651], [4.476, 5.152, 18.65], [3.937, 2.348, 18.651], [1.238, 1.415, 18.651], [1.779, 4.218, 18.651], [-0.919, 3.283, 18.651], [5.532, 2.048, 20.833], [2.834, 1.114, 20.833], [0.137, 0.179, 20.834], [3.374, 3.917, 20.832], [0.676, 2.983, 20.834], [1.216, 5.786, 20.833], [-1.482, 4.852, 20.833]]}}, {"contact_face": "(111)", "contact_strains_percent": [4.3, 4.3], "area_angstrom2": 22.0, "formula": "C88H8Pt21", "electron_barrier_eV": 4.73, "hole_barrier_eV": 0.57, "interface_energy_J_per_m2": 0.83, "k_mesh": [6, 6, 1], "largest_force_eV_per_angstrom": 0.116, "relaxation_settled": true, "thickest_mixed_layer_angstrom": 0.0, "contact_atoms": 21, "contact_atoms_over_3.6_angstrom_from_the_semiconductors": 21, "structure_from_the_learned_potential": {"lattice_angstrom": [[5.035, 0.0, 0.0], [-2.518, 4.361, 0.0], [1.255, -0.78, 41.364]], "species": ["Pt", "Pt", "Pt", "Pt", "Pt", "Pt", "H", "H", "H", "H", "C", "C", "C", "C", "C", "C", "C", "C", "C", "C", "C", "C", "C", "C", "C", "C", "C", "C", "C", "C", "C", "C", "C", "C", "C", "C", "C", "C", "C", "C", "C", "C", "C", "C", "C", "C", "C", "C", "C", "C", "C", "C", "C", "C", "C", "C", "C", "C", "C", "C", "C", "C", "C", "C", "C", "C", "C", "C", "C", "C", "C", "C", "C", "C", "C", "C", "C", "C", "C", "C", "C", "C", "C", "C", "C", "C", "C", "C", "C", "C", "C", "C", "C", "C", "C", "C", "C", "C", "H", "H", "H", "H", "Pt", "Pt", "Pt", "Pt", "Pt", "Pt", "Pt", "Pt", "Pt", "Pt", "Pt", "Pt", "Pt", "Pt", "Pt"], "cartesian_positions_angstrom": [[1.676, 2.919, -16.375], [-0.846, 4.37, -16.375], [-0.841, 1.46, -16.375], [2.518, 1.459, -14.205], [0.0, 2.913, -14.204], [-2.516, 4.368, -14.189], [2.518, 4.358, -11.611], [3.78, 2.181, -11.608], [1.258, 2.182, -11.608], [2.517, -0.0, -11.608], [5.032, 0.001, -10.5], [3.776, 2.18, -10.504], [1.256, 2.181, -10.504], [-0.0, 4.36, -10.504], [3.774, 0.728, -10.016], [2.516, 2.908, -10.02], [-0.002, 2.908, -10.018], [1.258, 0.726, -10.02], [3.776, 0.726, -8.469], [1.257, 0.726, -8.472], [-0.001, 2.906, -8.471], [2.516, 2.908, -8.471], [-1.259, 3.634, -7.958], [1.257, 3.633, -7.956], [2.516, 1.452, -7.957], [-0.001, 1.453, -7.957], [-1.259, 3.632, -6.418], [-0.001, 1.453, -6.417], [1.258, 3.633, -6.416], [2.518, 1.453, -6.415], [3.777, 2.18, -5.901], [2.517, -0.002, -5.902], [2.518, 4.359, -5.905], [1.257, 2.178, -5.904], [-1.259, 2.179, -4.362], [0.001, 4.362, -4.362], [-2.518, 4.36, -4.365], [1.26, 2.179, -4.367], [1.258, 0.728, -3.851], [0.002, 2.906, -3.852], [3.779, 0.726, -3.85], [2.517, 2.907, -3.851], [1.259, 0.727, -2.313], [0.0, 2.907, -2.313], [3.777, 0.727, -2.313], [2.518, 2.907, -2.313], [2.518, 1.454, -1.799], [1.259, 3.634, -1.799], [0.0, 1.454, -1.799], [-1.259, 3.634, -1.799], [2.518, 1.454, -0.257], [1.259, 3.634, -0.257], [0.0, 1.454, -0.257], [-1.259, 3.634, -0.257], [-1.259, 2.18, 0.257], [-2.518, 4.361, 0.257], [1.259, 2.18, 0.257], [0.0, 4.361, 0.257], [-1.259, 2.18, 1.799], [-2.518, 4.361, 1.799], [1.259, 2.18, 1.799], [0.0, 4.361, 1.799], [0.0, 2.907, 2.313], [1.259, 0.727, 2.313], [2.518, 2.907, 2.313], [3.777, 0.727, 2.313], [0.001, 2.908, 3.851], [1.26, 0.728, 3.852], [2.518, 2.907, 3.851], [3.777, 0.727, 3.852], [1.26, 3.634, 4.367], [0.001, 1.455, 4.368], [-1.258, 3.634, 4.364], [2.518, 1.454, 4.368], [1.26, 3.636, 5.907], [0.0, 1.454, 5.908], [-1.258, 3.636, 5.904], [2.519, 1.454, 5.909], [-1.258, 2.183, 6.419], [-0.0, 4.36, 6.421], [1.259, 2.182, 6.421], [0.002, 0.0, 6.421], [2.52, 0.0, 7.961], [-1.258, 2.18, 7.959], [-2.517, 4.362, 7.961], [1.26, 2.18, 7.962], [0.001, 2.907, 8.474], [3.778, 0.728, 8.475], [2.519, 2.908, 8.475], [1.261, 0.726, 8.475], [0.003, 2.908, 10.022], [3.78, 0.729, 10.022], [2.522, 2.908, 10.023], [1.261, 0.729, 10.023], [1.262, 3.635, 10.505], [0.002, 1.456, 10.506], [2.52, 1.455, 10.506], [-1.256, 3.635, 10.506], [1.263, 3.638, 11.608], [0.004, 1.457, 11.61], [2.522, 1.46, 11.609], [-1.254, 3.638, 11.615], [-1.265, 3.6, 14.175], [3.77, 0.692, 14.19], [1.252, 2.146, 14.192], [2.089, 0.685, 16.36], [2.092, 3.595, 16.36], [-0.43, 2.143, 16.36], [2.928, 2.138, 18.506], [0.411, 3.591, 18.506], [0.41, 0.684, 18.506], [-1.268, 3.59, 20.675], [3.767, 0.683, 20.675], [1.249, 2.136, 20.675], [2.088, 0.682, 22.844], [-0.429, 2.136, 22.844], [2.088, 3.589, 22.844]]}, "structure_relaxed_in_r2scan": {"lattice_angstrom": [[5.035, 0.0, 0.0], [-2.518, 4.361, 0.0], [1.266, -0.753, 41.262]], "species": ["Pt", "Pt", "Pt", "Pt", "Pt", "Pt", "H", "H", "H", "H", "C", "C", "C", "C", "C", "C", "C", "C", "C", "C", "C", "C", "C", "C", "C", "C", "C", "C", "C", "C", "C", "C", "C", "C", "C", "C", "C", "C", "C", "C", "C", "C", "C", "C", "C", "C", "C", "C", "C", "C", "C", "C", "C", "C", "C", "C", "C", "C", "C", "C", "C", "C", "C", "C", "C", "C", "C", "C", "C", "C", "C", "C", "C", "C", "C", "C", "C", "C", "C", "C", "C", "C", "C", "C", "C", "C", "C", "C", "C", "C", "C", "C", "C", "C", "C", "C", "C", "C", "H", "H", "H", "H", "Pt", "Pt", "Pt", "Pt", "Pt", "Pt", "Pt", "Pt", "Pt", "Pt", "Pt", "Pt", "Pt", "Pt", "Pt"], "cartesian_positions_angstrom": [[1.665, 2.898, -16.336], [-0.858, 4.35, -16.336], [-0.852, 1.439, -16.336], [2.519, 1.472, -14.157], [0.002, 2.926, -14.159], [-2.515, 4.38, -14.144], [2.516, 4.363, -11.627], [3.774, 2.183, -11.621], [1.257, 2.184, -11.622], [2.516, 0.001, -11.622], [5.033, 0.002, -10.515], [3.775, 2.181, -10.515], [1.258, 2.183, -10.516], [0.0, 4.364, -10.516], [3.776, 0.728, -10.03], [2.517, 2.91, -10.033], [-0.002, 2.909, -10.033], [1.258, 0.728, -10.034], [3.775, 0.728, -8.478], [1.259, 0.727, -8.482], [-0.001, 2.91, -8.481], [2.518, 2.909, -8.48], [-1.259, 3.636, -7.968], [1.259, 3.635, -7.969], [2.516, 1.455, -7.967], [0.001, 1.455, -7.971], [-1.259, 3.634, -6.425], [-0.001, 1.455, -6.427], [1.258, 3.636, -6.425], [2.518, 1.454, -6.423], [3.777, 2.182, -5.91], [2.517, 0.0, -5.91], [2.518, 4.362, -5.912], [1.259, 2.181, -5.915], [-1.259, 2.18, -4.367], [0.0, 4.361, -4.367], [-2.519, 4.362, -4.369], [1.258, 2.18, -4.373], [1.259, 0.728, -3.856], [0.001, 2.907, -3.856], [3.776, 0.726, -3.854], [2.517, 2.907, -3.857], [1.259, 0.727, -2.313], [0.0, 2.907, -2.313], [3.777, 0.727, -2.313], [2.518, 2.907, -2.313], [2.518, 1.454, -1.799], [1.259, 3.634, -1.799], [0.0, 1.454, -1.799], [-1.259, 3.634, -1.799], [2.518, 1.454, -0.257], [1.259, 3.634, -0.257], [0.0, 1.454, -0.257], [-1.259, 3.634, -0.257], [-1.259, 2.18, 0.257], [-2.518, 4.361, 0.257], [1.259, 2.18, 0.257], [0.0, 4.361, 0.257], [-1.259, 2.18, 1.799], [-2.518, 4.361, 1.799], [1.259, 2.18, 1.799], [0.0, 4.361, 1.799], [0.0, 2.907, 2.313], [1.259, 0.727, 2.313], [2.518, 2.907, 2.313], [3.777, 0.727, 2.313], [-0.0, 2.906, 3.856], [1.259, 0.726, 3.856], [2.517, 2.906, 3.856], [3.776, 0.726, 3.855], [1.259, 3.634, 4.369], [-0.0, 1.452, 4.369], [-1.259, 3.633, 4.369], [2.518, 1.453, 4.37], [1.259, 3.632, 5.912], [0.0, 1.452, 5.912], [-1.259, 3.633, 5.912], [2.517, 1.453, 5.913], [-1.258, 2.179, 6.425], [0.0, 4.359, 6.425], [1.259, 2.179, 6.426], [-0.0, -0.001, 6.426], [2.518, -0.001, 7.969], [-1.258, 2.179, 7.969], [-2.517, 4.359, 7.97], [1.26, 2.179, 7.97], [0.001, 2.906, 8.48], [3.777, 0.726, 8.481], [2.519, 2.905, 8.481], [1.259, 0.726, 8.481], [0.001, 2.905, 10.032], [3.778, 0.725, 10.033], [2.518, 2.905, 10.033], [1.26, 0.725, 10.034], [1.26, 3.632, 10.517], [0.001, 1.452, 10.518], [2.519, 1.452, 10.517], [-1.258, 3.632, 10.514], [1.26, 3.633, 11.623], [0.001, 1.45, 11.624], [2.519, 1.449, 11.623], [-1.258, 3.631, 11.626], [-1.278, 3.576, 14.159], [3.758, 0.669, 14.174], [1.241, 2.123, 14.171], [2.094, 0.694, 16.353], [2.1, 3.603, 16.352], [-0.424, 2.153, 16.351], [2.937, 2.152, 18.488], [0.42, 3.607, 18.487], [0.419, 0.7, 18.487], [-1.265, 3.599, 20.64], [3.772, 0.691, 20.64], [1.252, 2.145, 20.639], [2.088, 0.685, 22.791], [-0.43, 2.137, 22.792], [2.087, 3.591, 22.792]]}}], "notes_on_the_results": {"notes": ["at hole barriers under 0.59 eV the Fermi level is inside r²SCAN's own valence band, whose holes may hold the barrier up"]}, "run_times": ["structure search with the learned potential PET-MAD, 3 runs (117 to 258 atoms): 516 to 1,370 s each on 16 vCPUs (AMD EPYC, Intel Xeon).", "r²SCAN relaxation in our DFT code, 3 runs (117 to 258 atoms): 340 to 882 s each on 16 vCPUs (Intel Xeon).", "r²SCAN single point in our DFT code, 3 runs (117 to 258 atoms): 366 to 1,221 s each on 16 vCPUs (AMD EPYC, Intel Xeon)."]}